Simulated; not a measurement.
{"formula": "FeTaTe3", "space_group": "P2_1/m", "property": "refractive index and optical absorption", "method": {"name": "r²SCAN+rVV10 by independent particles, moved to HSE06's gap, without excitons, local fields, phonons or spin–orbit coupling", "program": "dft", "known_error": "In our test on PbTe, whose gap spin–orbit coupling nearly closes, this method falsely made it a solar cell of 28% efficiency."}, "notes": ["Spin–orbit coupling, which is left out, may change the gap and this spectrum.", "HSE06 can open a false gap in a magnetic chalcogenide, pnictide or intermetallic compound of V, Cr, Fe, Co or Ni that is really a metal, or make a real gap far too wide: in one of our tests three times the measured one.", "The onsets share the error of HSE06's gap. In our tests on 44 magnetic insulators of 3d metals, HSE06 missed the measured gap, mostly an edge of absorption, by 0.7 eV on average, and was usually too wide.", "Coordinates of k are in the reciprocal axes of the conventional cell.", "The remaining notes are on the crystal's structure and ground state.", "r²SCAN's large moments can open a gap in a chalcogenide or pnictide of Fe, Co or Ni that is really a metal, as FeSe is, though a real gap may also be over twice as wide.", "r²SCAN+rVV10 can choose the wrong magnetic order, or give one to a crystal that really has none."], "caution": "Some of these results are doubtful; see the notes after them.", "values": {"refractive_index_at_long_wavelengths": 5.43, "electronic_permittivity": 29.4, "refractive_index_at_589_nm": 3.41, "refractive_index_at_589_nm_by_polarisation": {"along b": 2.8, "at 56° from c": 3.28, "at 32° from a": 4.07}, "birefringence_at_long_wavelengths": 3.305, "birefringence_at_589_nm": 1.268, "abbe_number": null, "onset_of_direct_absorption_at_1_per_μm_eV": 0.47, "onset_above_band_gap_eV": 0.19, "onset_of_direct_absorption_at_10_per_μm_eV": 0.54, "direct_absorption_at_589_nm_per_μm": 34, "efficiency_of_an_ideal_solar_cell_0.5_μm_thick_by_direct_absorption_percent": 4.0}, "structure": {"cell": {"a": 7.623, "b": 3.691, "c": 10.413, "beta": 114.04}, "sites": [["Fe", "2e", 0.0339, 0.25, 0.402], ["Ta", "2e", 0.9609, 0.25, 0.8009], ["Te", "2e", 0.2287, 0.25, 0.6782], ["Te", "2e", 0.3237, 0.25, 0.3385], ["Te", "2e", 0.7864, 0.25, 0.0006]], "relaxed_in": "r²SCAN+rVV10", "starting_structure": "a calculated one from the Materials Project"}, "ground_state": {"method": "r²SCAN+rVV10", "program": "dft", "energy_above_hull_meV_per_atom": 0, "magnetic_order": "antiferromagnetic"}, "notes_on_the_results": {"notes": ["Spin–orbit coupling takes much of r²SCAN+rVV10's gap, so this spectrum, which lacks it, may be far from the real one.", "Every transition is moved up by 0.29 eV, which makes the least direct gap 0.47 eV, as in HSE06. The band gap in HSE06 is 0.28 eV, and without phonons nothing is absorbed between the two.", "The transition across r²SCAN+rVV10's least direct gap, at a point near k = (0.17, 0, −0.01), is weak: its Kane energy 2|p|²/m is 0.34 eV, as a mean over polarisations. The first transition at that point whose mean Kane energy is 1 eV or more lies 2.50 eV higher. But absorption is strong just above that gap, so the transition across the least direct gap doesn't describe the edge.", "The polarisations' onsets lie close together: their spread, from where one reaches 1 per μm to where all do, is 0.05 eV.", "Up to 7 eV, the mean ε₂, smoothed, has peaks of 33 at 0.7 eV, 13 at 2.6 eV and 9.9 at 4.7 eV.", "Light of 589 nm lies above the direct gap, so the index there is the real part of a complex one, which we haven't tested and which can change fast with the wavelength. The mean index doesn't rise from 656 nm to 486, where it is 3.50 and 3.47, so it has no Abbe number.", "Sunlight (AM1.5G) offers 69.0 mA/cm² above the band gap of 0.28 eV, of which a film 500 nm thick on a mirror, with no reflection at its front, absorbs 66.8 by direct transitions. With only the radiative loss of a perfect absorber with that gap, a film's efficiency would be 4.0%. That is as uncertain as the absorption near the edge.", "The shift exceeds the gap that it corrects, so the strength of the absorption near the edge is uncertain. Where that absorption is strong, the index is uncertain too, even at long wavelengths. In a magnet one shift for all transitions is crude, and those within an ion's own shell, which colour many such crystals, are missing. Local fields would lower the index and the absorption most for light polarised perpendicular to its layers. In our tests on four layered semiconductors, that index less the one within the layers was 0.2 to 0.6 too high, so a large birefringence may be half the real one, and a small one many times too small or of the wrong sign. If p, d or f levels of Te form a band edge, spin–orbit coupling mixes them, which can brighten a weak or forbidden transition, though not one that parity forbids."]}, "run_times": {"this_property": ["HSE06 single point with band energies, 2 runs (10 atoms, 30 k-points, spin-polarised): 3.5 min (bands at 5 k-points) and 4.2 min (bands at 7 k-points) on 16 vCPUs (AMD EPYC).", "PBEsol+U single point (10 atoms, 12 k-points, spin-polarised): 9 s on 4 vCPUs (AMD EPYC).", "HSE06 single point (10 atoms, 30 k-points, spin-polarised): 2.5 min on 16 vCPUs (Intel Xeon).", "r²SCAN+rVV10 single point with independent-particle optics, 2 runs (10 atoms, 144 k-points, spin-polarised): 54 s (1 k-point for the optics, 34 empty bands) and 38 min (69 empty bands) on 16 vCPUs.", "Together these used 13 vCPU-hours."]}}